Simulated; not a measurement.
{"formula": "LaYPt4In2", "space_group": "P-6m2", "property": "orbital make-up of the electronic states", "method": {"name": "r²SCAN, with Löwdin's projections of the states", "program": "our DFT code", "known_error": "In our tests on 61 crystals, our DFT code and VASP agreed within 0.05 eV on a centre and 1 point on a share nine times in ten, but another choice of orbitals often changes a share by 10 to 60% of itself, and typically moves a centre by 0.1 eV, or by 0.3 for an early metal's d and 0.7 for a metal's p."}, "notes": ["Our DFT code projects the states on free atoms' orbitals, made orthogonal by Löwdin's method, and our own script averages over energy, so counts and shares are approximate.", "A shell's centre is the mean energy of the middle 80% of its filled states, over all its element's atoms, and its marks are the means around their 10% and 90% points. Its count includes its share of the bonds, so a formally empty shell has one too.", "Energies are from the Fermi level, and states are counted down to −12 eV, or −17 for La 5d, Y 4d, In 5s and In 5p. A shell may have gaps between its marks, so its centre is a mean and needn't be a level. Weight in a distant band can pull a mark far out, and the centre too.", "Densities of states are of both spins, and are converged to about 5%, except beside narrow peaks and in dips. Those at the Fermi level are averaged over about 0.1 eV, so beside a steep edge they take in its tail.", "The rest of the states lies in shells that aren't named, such as most elements' outer s, or in no orbital, as between the atoms. Most metals' empty p shells aren't projected on, so their neighbours' counts and shares take in part of that weight.", "The d shells of La and Y are wide enough to take in part of the neighbours' states, so their weight in the filled states and at the Fermi level can be too high.", "The f shell of La is empty in the free atom, so its count is mixed in from other states, and its weight in the filled states and at the Fermi level depends much on the projection.", "These states are calculated without spin–orbit coupling, which would split In 5p and Pt 5d."], "structure": {"cell": {"a": 4.591, "c": 9.252}, "sites": [["La", "1a", 0, 0, 0], ["Y", "1d", "1/3", "2/3", 0.5], ["Pt", "2g", 0, 0, 0.345], ["Pt", "2h", "1/3", "2/3", 0.1744], ["In", "2i", "2/3", "1/3", 0.2588]], "relaxed_in": "r²SCAN", "starting_structure": "a calculated one from the Open Quantum Materials Database"}, "values": {"filled_shells": {"La 5d": {"electrons_per_atom": 2.1, "centre_eV": -2.72, "lower_mark_eV": -6.0, "upper_mark_eV": -0.4}, "La 4f": {"electrons_per_atom": 0.2, "centre_eV": -2.36, "lower_mark_eV": -4.4, "upper_mark_eV": -0.4}, "Y 4d": {"electrons_per_atom": 2.0, "centre_eV": -2.95, "lower_mark_eV": -6.0, "upper_mark_eV": -0.4}, "Pt 5d": {"electrons_per_atom": 9.0, "centre_eV": -3.16, "lower_mark_eV": -4.6, "upper_mark_eV": -1.7}, "In 5s": {"electrons_per_atom": 1.2, "centre_eV": -6.25, "lower_mark_eV": -8.1, "upper_mark_eV": -1.4}, "In 5p": {"electrons_per_atom": 2.1, "centre_eV": -3.43, "lower_mark_eV": -6.1, "upper_mark_eV": -0.4}}, "states_at_the_fermi_level_per_eV_per_atom": 0.49, "mean_states_per_eV_per_atom_in_ranges_from_the_fermi_level": {"−1.5 to 0 eV": 0.46, "−0.3 to 0 eV": 0.47, "0 to 0.3 eV": 0.45, "0 to 1.5 eV": 0.49}, "shares_at_the_fermi_level_percent": {"In 5p": 32, "Pt 5d": 20, "La 5d": 15, "Y 4d": 13, "In 5s": 3, "La 4f": 2, "the rest": 16}, "states_at_the_fermi_level_per_eV_per_atom_of_its_element": {"La 5d": 0.57, "La 4f": 0.063, "Y 4d": 0.49, "Pt 5d": 0.19, "In 5s": 0.061, "In 5p": 0.62}}, "ground_state": {"method": "r²SCAN", "program": "our DFT code", "energy_above_hull_meV_per_atom": 10, "magnetic_order": "none"}, "notes_on_the_results": {"notes": ["Within 1.5 eV of the Fermi level the density of states, per eV and atom and averaged over about 0.1 eV, is highest (0.91) at the lower end of that range. Within 1.5 eV of the Fermi level it is lowest (0.27) at +0.85 eV."]}, "run_times": {"this_property": ["Our DFT code, r²SCAN single point with density of states (8 atoms, 324 k-points, 2,023-point k-mesh for the density of states): 78 s on 4 vCPUs (AMD EPYC)."]}}